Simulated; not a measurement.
{"formula": "Mg3SnBr8", "space_group": "R-3m", "property": "relaxed structure and formation energy", "method": {"name": "r²SCAN+rVV10", "program": "dft", "known_error": "On layered crystals in our tests, it missed measured formation enthalpies by 0.08 eV per atom and volumes by 1.9% on average. Its competing phases and elements may have used any of our builds. Put on one zero, their energies agreed within 0.13 meV per atom in nine of ten, but about one magnetic run in fifty ended in another state."}, "notes": ["A learned potential took the relaxation's first steps, and DFT finished it. No distortion of lower symmetry was looked for, except any that an order of spins or orbitals brings, so the crystal may be unstable against one.", "The values with spin–orbit coupling rest on a further run, with no atom moved. All the others leave it out.", "The hull is built from a list of measured and predicted phases of these elements, in the same method. Most of those were relaxed by a learned potential and then loosely by DFT, which in a few left the potential's cell as it was.", "A label such as Br1 counts that element's sites, in the structure's order.", "The formation energy is relative to hcp Mg, grey Sn and solid Br₂.", "Our list of phases has no other structure of this formula, so none was compared.", "The gap of a halide in r²SCAN+rVV10 is typically 25 to 35% too narrow, by our tests."], "structure": {"cell": {"a": 7.956, "c": 18.833}, "sites": [["Mg", "9d", 0.5, 0, 0.5], ["Sn", "3b", 0, 0, 0.5], ["Br", "6c", 0, 0, 0.2458], ["Br", "18h", 0.1532, 0.8468, 0.0852]], "relaxed_in": "r²SCAN+rVV10", "before_relaxation": {"source": "a calculated one from the Alexandria database", "space_group": "C2/m", "cell": {"a": 13.97, "b": 8.066, "c": 8.513, "beta": 124.57}, "sites": [["Mg", "2a", 0, 0, 0], ["Mg", "4e", 0.25, 0.25, 0], ["Sn", "2b", 0, 0.5, 0], ["Br", "4i", 0.2402, 0, 0.2125], ["Br", "4i", 0.2434, 0, 0.7793], ["Br", "8j", 0.0139, 0.2295, 0.7793]]}}, "values": {"formation_energy_eV_per_atom": -1.45, "energy_above_hull_meV_per_atom": 41, "cohesive_energy_eV_per_atom": 3.18, "band_gap_eV": 3.03, "gap_is_direct": false, "least_direct_gap_eV": 3.41, "density_g_per_cm3": 4.01, "volume_Å3_per_atom": 28.68, "magnetic_order": "none", "formation_energy_with_spin_orbit_eV_per_atom": -1.443, "band_gap_with_spin_orbit_eV": 2.98, "least_direct_gap_with_spin_orbit_eV": 3.35, "dimensions_of_bonding": 2, "is_polar": false, "nearest_neighbours_Å": {"Mg–Br": 2.69, "Sn–Br": 2.92}, "neighbours": {"Mg": "6 Br (4 at 2.69 and 2 at 2.74 Å) [MgBr₆ octahedron, angles 86 to 94°]", "Sn": "6 Br at 2.92 Å [SnBr₆ octahedron, angles 85 to 95°]", "Br1": "3 Mg at 2.74 Å", "Br2": "2 Mg at 2.69 Å and 1 Sn at 2.92 Å"}, "shortest_distances_of_other_pairs_Å": {"Mg–Mg": 3.98, "Mg–Sn": 3.98}, "lowest_mixture_of_other_formulas": [{"formula": "MgBr2", "space_group": "P-3m1", "share_of_atoms": 0.75, "formation_energy_eV_per_atom": -1.71, "structure_is_from": "the Materials Project"}, {"formula": "SnBr2", "space_group": "Pnma", "share_of_atoms": 0.25, "formation_energy_eV_per_atom": -0.832, "structure_is_from": "the Materials Project"}], "energy_above_that_mixture_meV_per_atom": 41}, "notes_on_the_results": {"notes": ["The crystal's relaxation began in space group C2/m with 12 atoms in the primitive cell, and ended within 0.03 Å of the higher symmetry of space group R-3m.", "Through its 6 Br, Mg shares edges with 4 Mg and 2 Sn. Through its 6 Br, Sn shares edges with 6 Mg.", "The strongest bonds, judged by their lengths, form layers, and the shortest contact between those is Br–Br at 3.84 Å.", "No moments survive from a start with parallel spins.", "The band gap is indirect, from a point near k = (0.22, 0.39, 1) to the zone-boundary point k = (0, 0, 1.5). The least direct gap lies at the zone-boundary point k = (0.5, 0, 0.5). Here k is in the reciprocal axes of the conventional cell."]}, "run_times": {"relaxation_and_ground_state": ["The learned potential PET-MAD, first guess at the structure, which DFT may not use (12 atoms): 11 s on 4 vCPUs (AMD EPYC).", "r²SCAN+rVV10 single point, 2 runs (12 atoms): 9 s (24 k-points) and 16 s (3×3×3 k-mesh, spin-polarised) on 4 vCPUs (Intel Xeon).", "r²SCAN+rVV10 relaxation, 2 runs (12 atoms): 4 s (5×5×5 k-mesh, 2 steps) and 9 s (3×3×3 k-mesh, 6 steps) on 16 vCPUs.", "r²SCAN+rVV10 single point with band energies, 2 runs (12 atoms, 3×3×3 k-mesh): 4 s (bands at 77 k-points) and 15 s (bands at 82 k-points) on 16 vCPUs.", "r²SCAN+rVV10 single point with band energies (12 atoms, 3×3×3 k-mesh, bands at 17 k-points): 16 s on 4 vCPUs (Intel Xeon).", "r²SCAN+rVV10+SOC single point with band energies (12 atoms, 24 k-points, bands at 11 k-points): 18 s on 16 vCPUs (Intel Xeon).", "Together these used 17 vCPU-minutes."]}}